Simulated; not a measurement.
{"title": "Ligand exchange on a hydrogen-ended face, on Si(100)-(2×1), with one H on each dimer atom: InEt₃ binds at Si–H and loses Et as C₂H₆", "sort": "ligand exchange on a hydrogen-ended face", "process": "Steps of this sort occur in a precursor's half-cycle of atomic layer deposition. These molecules and this surface are one of many combinations that were calculated for comparison, and need not be a working process.", "equation": "Si–H* + InEt₃ → Si–InEt₂* + C₂H₆", "notation": "A star marks what is bound to the surface. Et is ethyl.", "surface": "Si(100)-(2×1), with one H on each dimer atom", "molecules": ["InEt₃, triethylindium", "C₂H₆, ethane"], "series": [{"series": "on several surfaces: InEt₃ binds at X–H and loses Et as C₂H₆", "what_changes": "the surface", "here": "Si(100)-(2×1), with one H on each dimer atom"}, {"series": "on Si(100)-(2×1), with one H on each dimer atom: MEt₃ binds at Si–H and loses Et as C₂H₆", "what_changes": "the central atom M", "here": "In"}, {"series": "on Si(100)-(2×1), with one H on each dimer atom: InL₃ binds at Si–H and loses L as HL", "what_changes": "the ligand L", "here": "Et"}], "method": {"slab": "The slab was cut from the bulk crystal, with 7 atomic layers and an H-capped back. The lowest 2 layers and their H are held. The cell has r²SCAN+rVV10's own lattice constants. This is the flat monohydride, whereas a wafer that was last cleaned in HF is rougher and richer in H. For this record DFT relaxed all but the 32 held atoms of the slab's 80 (Si₅₆H₂₄), in a periodic cell of 10.87 by 10.87 Å at 90° (1.18 nm²) that is 27.5 Å high. Any DFT that went into making the slab beforehand, as for its lattice constants, was done in our DFT code, another plane-wave PAW code.", "dft": "Plane-wave PAW DFT in VASP 6.6.1, with a cutoff of 500 eV, a 2×2 mesh of k-points shifted from Γ by 0.5 and 0.5 of a step, Gaussian smearing of 0.01 eV and a dipole correction. Each gas is one molecule in a box, at the same cutoff. The PAW datasets are VASP's C_GW_new, H_GW, In_d and Si, whose projectors are applied in real space on slabs. Structures were converged on r²SCAN+rVV10's own forces, to 0.03 eV/Å unless a doubt says otherwise, by our optimiser, in which a learned potential only chooses the next point. Each energy is then a single point from a fresh start, with its total moment held at a whole number. Where a closed shell on a slab had orbitals that polarise easily, or a narrow gap, a start with opposed moments was tried too, and a triplet if that won, if the gap was narrow or, in r²SCAN+rVV10, if one atom had filled and empty levels close together. A molecule with a small gap was tried at other total moments. Other methods began from r²SCAN+rVV10's moments, and on a slab kept an open shell's total. The lowest state is given, and that search can miss a lower one. The values in HSE06-D3(BJ), rev-vdW-DF2 and RPBE are such single points on r²SCAN+rVV10's structures, and not those methods' own minima or saddles. RPBE has no dispersion term, so can put a state that dispersion binds, as it does a large adsorbed molecule, far too high. Short launches in RPBE start each run, seed its spins, and print the charges of r²SCAN+rVV10's orbitals, which they then hold still. Their energies and forces, of which VASP can warn, aren't used.", "search": "Paths were searched with the potential PET-MAD (PET-MAD-S 1.6, learned from r²SCAN without spin), with D3(BJ) added. From 2 choices of reacting atoms it relaxed 224 poses with the bonds half made, tried to climb from 32 of them to saddles, and drove the bonds from 20 other starts, and found 20 paths, repeats included. A second learned potential made 153 further searches for saddles and relaxed 200 poses of the adsorbed gas. The path that is given began as the second potential's proposal. 5 of the lowest paths were then tried in DFT. The record gives one that runs downhill from the gas if there is one, and otherwise the lowest, preferring those without side reactions. Each saddle has a negative curvature in DFT, and was followed down on both sides. A lower path, or another reaction altogether, may exist. Any barrier between the gas and the path's start wasn't searched for in DFT.", "clusters": "A value “on a cluster” is the slab's in HSE06-D3(BJ), plus the named method's less HSE06-D3(BJ)'s on C6H25InSi4, which is cut from each structure around the reacting atoms, with H on its 8 cut bonds. A gas is its own cluster. Those runs are PySCF's, all-electron and scalar-relativistic (X2C), with density fitting and no counterpoise correction. The functionals are in x2c-TZVPPall with added diffuse functions, and the VV10 and rVV10 terms are evaluated on densities that were converged without them. Whatever the cluster leaves out, such as most of a molecule's binding by dispersion, stays the hybrid's. As a test of the cut, the change from r²SCAN+rVV10 to HSE06-D3(BJ) in the barrier differs by 0.01 eV between cluster and slab, or 2% of that value. In six other cases, ωB97M-V's values on a cluster lay a mean 0.07 eV (6%) from its values on the whole slab in our DFT code, mostly binding more, and 0.19 eV (25%) for one adsorption.", "zero_point_terms": "They are harmonic, from the vibrations of 20 atoms at and around the reacting bonds, with all the others held. Each is for r²SCAN+rVV10's own states, and needn't suit a method whose value is between others. None is given for a value whose free molecule isn't wholly among those atoms. DFT's are from central differences of 0.03 Å, which soften the turning of an X–H, so that a free H₂'s or HF's reads up to about 200i cm⁻¹. "}, "known_errors": ["This sort of step hasn't been checked against measurements. Where 17 of our saddles' energies from the gas were set against experiments, mostly for small molecules on silicon and metals, r²SCAN+rVV10 was off by 0.38 eV on average (70% of their mean size), and too low in 16. On the same structures the error was 0.30 eV (55%) in rev-vdW-DF2, 0.28 eV (51%) in RPBE. These checks, and any counts of repeated searches, are from calculations in our DFT code, another code. On our DFT code's structures for 81 cases, VASP's barriers and energies differed from that code's by a mean 0.016 eV in r²SCAN+rVV10 (1.4% of their mean size), by 0.009 eV or less in HSE06-D3(BJ) and RPBE (under 1%), and by 0.031 eV in rev-vdW-DF2 (3%). In the 38 quickest of 64 cases that were repeated whole, r²SCAN+rVV10's values differed by a median 0.013 eV (1%). But three of those searches ended with another path or site, and had values up to fourfold, or 1.5 eV, apart.", "In 97 random steps of this kind, searched with one potential, a second search with twice the tries found a path more than 0.1 eV lower, or one with no barrier, in 16, where barriers averaged 0.9 eV. Three slower ones hadn't ended, and neither search can find a mechanism that wasn't among its routes.", "In our DFT code, a finer k-mesh moved barriers and reaction energies by under 0.01 eV on average (under 1%), and by 0.17 eV at most.", "Energies are electronic ones, extrapolated to no smearing, with no zero-point, thermal or entropy terms and no spin–orbit coupling. They hold for this slab and coverage, and the slab's size wasn't varied for this case."], "reacting_bonds": {"site_and_mechanism": "at a SiH bonded to three Si, with that group's own hydrogen", "bonds_to_form": ["H79–C90", "In81–Si55"], "bonds_to_break": ["Si55–H79", "In81–C90"]}, "outcome": "One saddle was found on the path.", "values": [{"quantity": "barrier", "definition": "The energy of the saddle less that of the path's start.", "eV": {"r²SCAN+rVV10": 0.87, "HSE06-D3(BJ)": 0.93, "rev-vdW-DF2": 0.83, "RPBE": 1.12, "ωB97M-V on a cluster": 1.2}, "agreement": "The slab's 3 methods with dispersion span 0.10 eV, or 11% of r²SCAN+rVV10's value.", "zero_point_term_to_add_eV": {"r²SCAN+rVV10": -0.03}}, {"quantity": "saddle's energy from the gas", "definition": "The energy of the saddle less that of the reactants apart. It's negative where the saddle lies below the gas's level.", "eV": {"r²SCAN+rVV10": 0.17, "HSE06-D3(BJ)": 0.1, "rev-vdW-DF2": 0.14, "RPBE": 1.55, "ωB97M-V on a cluster": 0.42}, "agreement": "The slab's 3 methods with dispersion agree on the sign, and span 0.07 eV, or 41% of r²SCAN+rVV10's value. RPBE, without dispersion, has the same sign as r²SCAN+rVV10."}, {"quantity": "reverse barrier", "definition": "The energy of the saddle less that of the path's end.", "eV": {"r²SCAN+rVV10": 1.87, "HSE06-D3(BJ)": 1.96, "rev-vdW-DF2": 1.77, "RPBE": 2.04, "ωB97M-V on a cluster": 2.14}, "agreement": "The slab's 3 methods with dispersion span 0.19 eV, or 10% of r²SCAN+rVV10's value.", "zero_point_term_to_add_eV": {"r²SCAN+rVV10": -0.15}}, {"quantity": "largest rise", "definition": "Each method's own largest rise from one state to a later one, between the reactants and the products, among the states that it calculated. In r²SCAN+rVV10 it's from the path's start to the saddle.", "eV": {"r²SCAN+rVV10": 0.87, "HSE06-D3(BJ)": 0.93, "rev-vdW-DF2": 0.83, "RPBE": 1.55, "ωB97M-V on a cluster": 1.2}, "agreement": "The slab's 3 methods with dispersion span 0.10 eV, or 11% of r²SCAN+rVV10's value.", "zero_point_term_to_add_eV": {"r²SCAN+rVV10": -0.03}}, {"quantity": "adsorption energy", "definition": "The energy of the path's start less that of the reactants apart. It's negative where the gas binds, before it reacts. Only places near the reacting sites were searched.", "eV": {"r²SCAN+rVV10": -0.7, "HSE06-D3(BJ)": -0.83, "rev-vdW-DF2": -0.69, "RPBE": 0.43, "ωB97M-V on a cluster": -0.78}, "agreement": "The slab's 3 methods with dispersion agree on the sign, and span 0.14 eV, or 20% of r²SCAN+rVV10's value. RPBE, without dispersion, has the opposite sign to r²SCAN+rVV10."}, {"quantity": "reaction energy", "definition": "The energy of the products apart less that of the reactants apart. It's negative where the step releases energy. The surface after was relaxed from this path's end, and may not be in its lowest form.", "eV": {"r²SCAN+rVV10": -1.34, "HSE06-D3(BJ)": -1.51, "rev-vdW-DF2": -1.32, "RPBE": -0.84, "ωB97M-V on a cluster": -1.35}, "agreement": "The slab's 3 methods with dispersion agree on the sign, and span 0.19 eV, or 14% of r²SCAN+rVV10's value. RPBE, without dispersion, has the same sign as r²SCAN+rVV10."}, {"quantity": "reaction energy to the lowest product found", "definition": "The same equation's energy, to the lowest product of a separate search over sites and conformers, which a learned potential proposed and DFT relaxed. No path to that product was calculated. This case's series take this value. Its route or site, before it relaxed: at a SiH bonded to three Si, with that group's own hydrogen. In it Si55 is bonded to Si42, Si47, Si54 and In81; In81 is bonded to C97, C90 and Si55. It's the lower of the two in r²SCAN+rVV10, but in RPBE the product of the plain reaction energy lies lower.", "eV": {"r²SCAN+rVV10": -1.45, "HSE06-D3(BJ)": -1.64, "rev-vdW-DF2": -1.45, "RPBE": -0.77}, "agreement": "The slab's 3 methods with dispersion agree on the sign, and span 0.19 eV, or 13% of r²SCAN+rVV10's value. RPBE, without dispersion, has the same sign as r²SCAN+rVV10."}, {"quantity": "reaction energy before anything leaves", "definition": "The energy of the path's end less that of the reactants apart.", "eV": {"r²SCAN+rVV10": -1.69, "HSE06-D3(BJ)": -1.86, "rev-vdW-DF2": -1.63, "RPBE": -0.49, "ωB97M-V on a cluster": -1.72}, "agreement": "The slab's 3 methods with dispersion agree on the sign, and span 0.23 eV, or 14% of r²SCAN+rVV10's value. RPBE, without dispersion, has the same sign as r²SCAN+rVV10."}, {"quantity": "desorption energy of what leaves", "definition": "The energy of the products apart less that of the path's end. It includes the surface's relaxation afterwards, and no barrier to it was searched for.", "eV": {"r²SCAN+rVV10": 0.36, "HSE06-D3(BJ)": 0.34, "rev-vdW-DF2": 0.31, "RPBE": -0.35, "ωB97M-V on a cluster": 0.37}, "agreement": "The slab's 3 methods with dispersion agree on the sign, and span 0.05 eV, or 14% of r²SCAN+rVV10's value. RPBE, without dispersion, has the opposite sign to r²SCAN+rVV10.", "zero_point_term_to_add_eV": {"r²SCAN+rVV10": -0.02}}], "rate_constants": {"about": "log₁₀ of rates in s⁻¹ over one saddle at one site, by harmonic transition-state theory. Each takes its method's energies, and r²SCAN+rVV10's quantum vibrations of the atoms that the zero-point terms cover, with those under 50 cm⁻¹ raised to that. The spread is that of the methods with dispersion. It isn't the whole error, since tunnelling, other paths, anharmonic motion and the other atoms' entropy are left out. None is given where a barrier is too low for the theory, or from a molecule that the method binds by under 3kT. They haven't been checked against measurements, and aren't rates of growth or etching.", "tables": [{"of": "From the path's start over the saddle. The molecule can desorb instead, so this doesn't rank gases by how readily they react.", "rates": [{"celsius": 100, "log10_per_second": {"r²SCAN+rVV10": 0.9, "HSE06-D3(BJ)": 0.0, "rev-vdW-DF2": 1.4, "RPBE": null, "ωB97M-V on a cluster": -3.6}, "spread_in_decades": 5.0}, {"celsius": 200, "log10_per_second": {"r²SCAN+rVV10": 3.3, "HSE06-D3(BJ)": 2.6, "rev-vdW-DF2": 3.7, "RPBE": null, "ωB97M-V on a cluster": -0.2}, "spread_in_decades": 3.9}, {"celsius": 300, "log10_per_second": {"r²SCAN+rVV10": 4.9, "HSE06-D3(BJ)": 4.3, "rev-vdW-DF2": 5.2, "RPBE": null, "ωB97M-V on a cluster": 2.0}, "spread_in_decades": 3.2}, {"celsius": 400, "log10_per_second": {"r²SCAN+rVV10": 6.0, "HSE06-D3(BJ)": 5.5, "rev-vdW-DF2": 6.3, "RPBE": null, "ωB97M-V on a cluster": 3.5}, "spread_in_decades": 2.8}]}, {"of": "Backwards from the path's end over the saddle. The molecule can desorb instead, so this doesn't rank gases by how readily they react.", "rates": [{"celsius": 100, "log10_per_second": {"r²SCAN+rVV10": -11.7, "HSE06-D3(BJ)": -12.9, "rev-vdW-DF2": -10.4, "RPBE": null, "ωB97M-V on a cluster": -15.4}, "spread_in_decades": 5.0}, {"celsius": 200, "log10_per_second": {"r²SCAN+rVV10": -6.8, "HSE06-D3(BJ)": -7.7, "rev-vdW-DF2": -5.8, "RPBE": null, "ωB97M-V on a cluster": -9.7}, "spread_in_decades": 3.9}, {"celsius": 300, "log10_per_second": {"r²SCAN+rVV10": -3.6, "HSE06-D3(BJ)": -4.4, "rev-vdW-DF2": -2.7, "RPBE": null, "ωB97M-V on a cluster": -6.0}, "spread_in_decades": 3.3}, {"celsius": 400, "log10_per_second": {"r²SCAN+rVV10": -1.3, "HSE06-D3(BJ)": -2.0, "rev-vdW-DF2": -0.6, "RPBE": null, "ωB97M-V on a cluster": -3.4}, "spread_in_decades": 2.8}]}]}, "notes": ["HSE06-D3(BJ)'s exact exchange is on VASP's coarser grid (PRECFOCK = Fast). "], "states": {"about": "All of these are r²SCAN+rVV10's, unless a key names another method. An atom's number is its place in the cell, and a bonded neighbour is any atom within about 1.3 times the sum of the covalent radii, which at a saddle can be a mere contact. Energies count from the surface before the step, with any arriving gas far away. An imaginary wavenumber is from DFT's curvature along a direction that the optimiser's model gave, so its size is roughly a lower limit. Stiff vibrations are the harmonic ones above 1300 cm⁻¹, of the atoms around the reacting bonds alone. A slab's gap and edges are those of the whole thin slab at its k-points, surface states and underside included, so they aren't the material's own. Those points omit Γ, so they can overstate even the slab's gap, and serve only to compare states. Where a molecule has no bound empty level, its LUMO is a state of its box. The dipole is the whole cell's, and is positive where its positive end is on top. Bader's charges are left out where their basins were doubtful, and on a slab with covalent bonds between like atoms, where their signs can mislead. Hirshfeld's are on another scale, and are usually several times smaller. ", "in_order": [{"state": "the surface before the step", "is": "a minimum", "lengths_Å": {"Si55–H79": 1.49}, "stiff_vibrations_per_cm": [2153, 2159], "bonded_neighbours_Å": {"Si55": "H79 1.49, Si47 2.35, Si42 2.36, Si54 2.41", "H79": "Si55 1.49"}, "hirshfeld_charges_e": {"Si55": 0.07, "H79": -0.07}, "gap_eV": {"r²SCAN+rVV10": 1.69, "HSE06-D3(BJ)": 2.12}, "band_edges_from_the_vacuum_eV": {"r²SCAN+rVV10": {"highest_filled": -5.25, "lowest_empty": -3.56}, "HSE06-D3(BJ)": {"highest_filled": -5.5, "lowest_empty": -3.38}}, "dipole_e_Å": 0.04}, {"state": "the arriving gas", "is": "a molecule of InC₆H₁₅", "lengths_Å": {"In81–C90": 2.19}, "bonded_neighbours_Å": {"In81": "C97 2.19, C90 2.19, C83 2.19", "C90": "H95 1.10, H94 1.10, C89 1.53, In81 2.19"}, "hirshfeld_charges_e": {"In81": 0.55, "C90": -0.19}, "homo_lumo_gap_eV": {"r²SCAN+rVV10": 4.09, "HSE06-D3(BJ)": 4.74}}, {"state": "the path's start", "is": "a minimum", "energy_eV": -0.7, "lengths_Å": {"H79–C90": 2.86, "In81–Si55": 3.61, "Si55–H79": 1.5, "In81–C90": 2.2}, "bonded_neighbours_Å": {"Si55": "H79 1.50, Si47 2.35, Si42 2.35, Si54 2.40", "H79": "Si55 1.50", "In81": "C97 2.19, C83 2.19, C90 2.20", "C90": "H95 1.10, H94 1.10, C89 1.53, In81 2.20"}, "hirshfeld_charges_e": {"Si55": 0.09, "H79": -0.07, "In81": 0.48, "C90": -0.19}, "gap_eV": {"r²SCAN+rVV10": 1.68, "HSE06-D3(BJ)": 2.11}, "dipole_e_Å": -0.01}, {"state": "the saddle", "is": "a saddle", "energy_eV": 0.17, "lengths_Å": {"H79–C90": 1.61, "In81–Si55": 2.97, "Si55–H79": 1.81, "In81–C90": 2.44}, "angles_deg": {"Si55–H79–C90": 169, "In81–C90–H79": 53, "H79–Si55–In81": 39, "C90–In81–Si55": 77}, "imaginary_wavenumber_per_cm": 1121, "bonded_neighbours_Å": {"Si55": "H79 1.81, Si47 2.37, Si42 2.37, Si54 2.41, In81 2.97", "H79": "Si55 1.81, In81 1.94", "In81": "H79 1.94, C83 2.16, C97 2.16, C90 2.44, Si55 2.97", "C90": "H95 1.09, H94 1.10, C89 1.52, In81 2.44"}, "hirshfeld_charges_e": {"Si55": 0.0, "H79": -0.03, "In81": 0.47, "C90": -0.15}, "gap_eV": {"r²SCAN+rVV10": 1.63, "HSE06-D3(BJ)": 2.07}, "dipole_e_Å": 0.39}, {"state": "the path's end", "is": "a minimum", "energy_eV": -1.69, "lengths_Å": {"H79–C90": 1.1, "In81–Si55": 2.61, "Si55–H79": 3.44, "In81–C90": 3.11}, "bonded_neighbours_Å": {"Si55": "Si47 2.37, Si42 2.37, Si54 2.41, In81 2.61", "H79": "C90 1.10", "In81": "C83 2.19, C97 2.19, Si55 2.61", "C90": "H95 1.09, H79 1.10, H94 1.10, C89 1.52"}, "hirshfeld_charges_e": {"Si55": -0.06, "H79": 0.03, "In81": 0.42, "C90": -0.1}, "gap_eV": {"r²SCAN+rVV10": 1.69, "HSE06-D3(BJ)": 2.12}, "dipole_e_Å": 0.32}, {"state": "the surface after the step", "is": "a minimum", "lengths_Å": {"In81–Si55": 2.6}, "stiff_vibrations_per_cm": [1432, 1437, 2146, 3018, 3021, 3067, 3077], "bonded_neighbours_Å": {"Si55": "Si42 2.36, Si47 2.36, Si54 2.41, In81 2.60", "In81": "C83 2.18, C97 2.18, Si55 2.60"}, "hirshfeld_charges_e": {"Si55": -0.06, "In81": 0.44}, "gap_eV": {"r²SCAN+rVV10": 1.69, "HSE06-D3(BJ)": 2.12}, "band_edges_from_the_vacuum_eV": {"r²SCAN+rVV10": {"highest_filled": -4.95, "lowest_empty": -3.26}, "HSE06-D3(BJ)": {"highest_filled": -5.23, "lowest_empty": -3.11}}, "dipole_e_Å": 0.24}, {"state": "the leaving gas", "is": "a molecule of C₂H₆", "lengths_Å": {"H79–C90": 1.09}, "bonded_neighbours_Å": {"H79": "C90 1.09", "C90": "H95 1.09, H94 1.09, H79 1.09, C89 1.52"}, "hirshfeld_charges_e": {"H79": 0.04, "C90": -0.11}, "homo_lumo_gap_eV": {"r²SCAN+rVV10": 8.34, "HSE06-D3(BJ)": 8.75}}]}, "structures": {"about": "Positions in Å of the reacting groups and the atoms that hold them, with the vacuum along +z. The slab is periodic in its plane, so two bonded atoms may be printed a cell apart. The minima and saddles are r²SCAN+rVV10's.", "the path's start": "Si42 6.86 9.43 13.73; Si47 9.60 12.17 13.70; Si54 10.38 8.66 14.93; Si55 8.68 10.36 14.88; H79 8.35 10.81 16.27; In81 7.28 10.47 18.20; C82 4.53 11.91 18.49; C83 5.21 10.89 17.59; H84 3.54 12.20 18.12; H85 5.12 12.84 18.58; H86 4.39 11.53 19.50; H87 5.26 11.25 16.55; H88 4.64 9.95 17.56; C89 8.20 13.46 17.87; C90 8.47 12.24 18.75; H91 8.85 14.31 18.13; H92 8.38 13.25 16.81; H93 7.17 13.80 17.95; H94 8.26 12.48 19.80; H95 9.53 11.96 18.71; C96 9.47 8.44 19.15; C97 8.13 8.46 18.42; H98 10.20 9.10 18.67; H99 9.37 8.78 20.18; H100 9.91 7.44 19.17; H101 7.40 7.81 18.91; H102 8.23 8.06 17.40", "the saddle": "Si42 6.90 9.45 13.74; Si47 9.58 12.13 13.73; Si54 10.37 8.67 14.92; Si55 8.67 10.36 15.02; H79 8.64 11.11 16.67; In81 7.34 10.05 17.66; C82 4.79 11.69 18.40; C83 5.41 10.92 17.25; H84 3.85 12.17 18.10; H85 5.44 12.49 18.77; H86 4.56 11.04 19.25; H87 5.58 11.57 16.38; H88 4.76 10.11 16.91; C89 8.23 13.31 17.41; C90 8.75 12.01 18.00; H91 8.79 14.19 17.75; H92 8.28 13.31 16.32; H93 7.18 13.48 17.68; H94 8.54 11.95 19.08; H95 9.84 11.91 17.90; C96 9.77 8.82 19.14; C97 8.47 8.39 18.46; H98 10.41 9.37 18.45; H99 9.58 9.46 20.00; H100 10.34 7.95 19.49; H101 7.81 7.85 19.16; H102 8.66 7.71 17.63", "the path's end": "Si42 6.91 9.45 13.69; Si47 9.57 12.14 13.76; Si54 10.35 8.67 14.92; Si55 8.64 10.36 15.01; H79 9.47 12.03 17.90; In81 7.51 10.23 17.36; C82 5.21 11.95 18.74; C83 5.47 10.99 17.58; H84 4.15 12.23 18.80; H85 5.77 12.89 18.62; H86 5.49 11.52 19.70; H87 5.17 11.43 16.63; H88 4.86 10.08 17.70; C89 8.28 13.83 17.61; C90 8.90 12.77 18.50; H91 7.72 14.57 18.20; H92 9.05 14.37 17.05; H93 7.59 13.40 16.88; H94 8.15 12.24 19.10; H95 9.62 13.19 19.21; C96 9.93 9.40 19.17; C97 8.56 8.89 18.73; H98 10.57 9.66 18.32; H99 9.85 10.30 19.80; H100 10.47 8.65 19.76; H101 7.92 8.69 19.59; H102 8.66 7.95 18.18"}, "run_times": ["search for the step's paths with the learned potential PET-MAD and D3(BJ) (102 atoms): 1,859 s on 16 vCPUs (AMD EPYC).", "first guesses at the step's saddles with the learned potential PET-MAD and D3(BJ) (102 atoms): 484 s on 16 vCPUs (AMD EPYC).", "searches for saddles and their ends with a learned potential, and not DFT, 3 runs (102 atoms): 23 to 65 s each on one shared H100.", "relaxations with a learned potential, and not DFT, 2 runs (94 to 102 atoms): 13 to 25 s each on one shared H100.", "checks of the proposed structures with the learned potential PET-MAD and D3(BJ), 2 runs (102 atoms): 46 to 172 s each on 8 vCPUs (AMD EPYC).", "search for the lowest product with the learned potential PET-MAD and D3(BJ) (102 atoms): 437 s on 16 vCPUs (AMD EPYC).", "single points of a molecule or a capped cluster in HSE06-D3(BJ), ωB97M-V, r²SCAN+rVV10, in a triple-zeta basis, in PySCF, 4 runs (8 to 28 atoms): 24 to 273 s each on 8 vCPUs (AMD EPYC, Intel Xeon).", "single points of a molecule or a capped cluster in HSE06-D3(BJ), ωB97M-V, r²SCAN+rVV10, in a triple-zeta basis, in PySCF, 3 runs (36 atoms): 341 to 1,318 s each on 16 vCPUs (AMD EPYC, Intel Xeon)."]}